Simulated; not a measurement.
{"film": "Ir", "face": "Ir(111)", "precursor": "IrCp(CO)2", "co_reactants": ["HI", "H2"], "abbreviations": {"CpH": "cyclopentadiene, C5H6", "Cp": "cyclopentadienyl, C5H5"}, "about": "A calculated cycle of thermal atomic layer deposition (ALD), in growth on one face of the film itself, so it says nothing of nucleation on another material. Its values are calculated, and use a measurement only where they say so. The precursor and the process may never have been tried, and volatility wasn't calculated. * marks an adsorbed species, (g) a gas and (s) a solid. Formulas show which atoms are joined, and no multiple bonds.", "caveat": "In rev-vdW-DF2's tests of this slab with Cl, CO and an adatom, a finer k-mesh than the energies' moved an energy of adsorption by up to 0.02 eV (1.0%), a wider cell (where the site was the same) by 0.05 eV (2.3%), and more held layers by 0.06 eV (2.9%), where the percentages are of those energies' mean size.", "series": ["Thermal ALD on Ir(111) with HI and then H2, in which the metal's precursor changes", "Thermal ALD on Ir(111) from IrCp(CO)2, in which the co-reactant changes", "Thermal ALD from IrCp(CO)2 and HI and then H2, in which the film or its face changes"], "conditions": "IrCp(CO)2 at 10 Pa for 2 s, then HI at 100 Pa for 10 s, then H2 at 100 Pa for 10 s, each followed by 5 s in vacuum.", "method": {"slab": "The slab was cut from the crystal at rev-vdW-DF2's lattice (a = 3.859 Å), and is 11.1 Å thick, with its lowest 67% of atoms held.", "dft": "Plane-wave PAW DFT in our DFT code. Each adsorbed fragment and each step was calculated alone on a slab about 11 to 14 Å wide. Learned potentials proposed poses and paths, and rev-vdW-DF2 gave the structures and the adsorbates' harmonic vibrations. r²SCAN+rVV10, optB88-vdW and RPBE are single points on those. optB88-vdW is close kin to rev-vdW-DF2, so their agreement shows little. RPBE has no dispersion, and can leave a molecule unbound on those structures, which acts as a false barrier to its landing, so its kinetics means little for bulky precursors.", "network": "The steps were listed by rule: the loss of each ligand, the scissions of small fragments, chosen transfers of H and of ligands, and the ways to volatile products. A step outside that list may be faster. A metal complex or silane that any of our cycles doses is taken only in the pose in which it lands, even where a step makes it on the face. Some have a form that is lower by 0.2 to about 2 eV, so such a step can be far too slow. A larger ligand breaks down only by the one or two routes that a rough search with the learned potential PET-MAD found easiest, and takes H in one order. That choice matters: for one Ru precursor, adding other cycles' carbon fragments cut the growth 7 to 600 times, and the precursor's own deposition thousands of times.", "rates": "Harmonic transition-state theory, on the adsorbates' own modes less a saddle's lowest, with those under 50 cm⁻¹ raised to that, and ideal gases with their full entropy. There's no tunnelling, and equivalent paths count once. Diffusion and a molecule's landing in its adsorbed state are assumed to have no barrier. An atom joins or leaves a solid, with no barrier, as a bare adatom. On a flat face a lone one usually lies well above the solid, so the last ligand may leave more easily at a real step or island. A metal atom can also do so with one of the face's O, as at a kink, and in a further run with one halogen. Either can give etching, which may or may not be real. Where DFT's layers of a compound film's own elements, or of Al or Zn, gather into islands, atoms also pass straight between those and the solids, which can speed etching as well as growth, though a step's values are a lone adatom's. Other atoms first have to leave theirs.", "simulation": "Our own mean-field rate equations, with 15 sites a nm² and nothing fitted to measurements, ran from the clean face for up to 100 cycles. Residues can go on building up for thousands, so even a growth that isn't marked as still changing may later fall, or stop. By-products never return, one with a metal, Si or B but no C or H leaves no faster than its vapour pressure in that functional allows (where it isn't also a reactant, and the calculated solids and 100 Pa of O2 can make it up; RPBE's is often many powers of ten above the others', and can give false etching), and the face keeps its structure. In a cycle, residues stay on top and block the face, and a solid that their chemical potentials favour is only noted. The precursor was also run by itself, on the steps that all its cycles on this face share, and once more with its metal's carbides, nitrides, oxides and phosphides free to grow and one atomic layer of the film within reach. Any carbon of its own can also become graphite, with no barrier, in a third such run, and in no other. In those three its own O, and its N except on a nitride, are crowded as its other fragments are. No other solid has a surface of its own, so the model can miss the growth of an oxide that ends a real window. The cycles ended sooner only where they repeated exactly, or were very slow to integrate. Any others are marked as still changing if their deposit varied by over 5% plus 0.005 atoms a nm² in the last 30, unless they swing. A swing's mean can depend on the time steps. Bare foreign adatoms that are under 1e-20 a site name no solid, unless the face also holds islands of them, or bare carbon chains.", "crowding": "A fragment's binding weakens as in DFT's layers of it, or of one with the same two or more atoms other than H, and steeply beyond the densest, which a small cell can make too sharp for a large ligand. Any other, and NH3, is raised by the layer's spreading pressure times its van der Waals footprint, and if it's volatile by at most its binding. Any attraction in DFT's layers is left out, unless single atoms gather into islands. A gas with a calculated vapour pressure counts as volatile above 1e-4 Pa, a sharp switch that can itself start or stop the growth. Only this cycle's own layers lend their curves, so another cycle on this face may crowd the same fragment differently. A molecule that may lie on top of the layer takes almost no room, so one that evaporates slowly can pile up past a layer. A metal complex's saddle is raised as its reactants are, and any other by the mean of its two sides. There are no hydrogen bonds between unlike species, so NH3 and H2O are hindered too much. In 5678 of our rev-vdW-DF2 calculations of a fragment or a saddle in a layer of another, made after this rule was chosen, the mean rise was 0.52 eV, and 0.80 eV by this rule, whose mean error was 0.50 eV (77% of the rises' mean size). 40% of those layers were of O, CO, Cl or F, and 75% on pure metals. A full layer can jam, since a step's products need their whole size in it, which can give a false lack of growth. Growth can be very sensitive to those sizes: making one residue 7% smaller cut one cycle's a hundredfold, and giving fragments that differ only in H their own sizes, in place of one, moved some onsets by over 200 K, in several functionals alike. The model also assumes that H crowds only H, that bare metal atoms crowd only each other, that a co-reactant's own O, N, halogen, Si, B, Al or Zn species crowd only each other (but for O beside a halide or oxide precursor), and that all the rest crowd each other. In DFT's layers those groups do crowd each other. The assumption stands in for a real layer's defects and for reactions on top of it, so the groups' amounts can add up to more than a real face holds. One further run has a single group. Where a layer was calculated in two cells, and its lone fragment binds more strongly in the wider one than in the narrower, that gain is left out, as is any smaller repulsion."}, "checks_against_measurements": ["This model missed our pass mark against published processes (70% of each outcome right, and temperatures within 50 K, better than guessing their median and 75% in order). So did an earlier version, whose cases guided its changes. It ran at its own doses, on flat faces, and is fitted to no case, but wasn't built blind to any. Growth counted, self-limited or not, at any temperature that the paper tried, unless one foreign solid stayed favoured. The figures are rev-vdW-DF2's. Its new cases are too few for a pass. Of 6 processes that grew the metal, it grew it in 3, but all of those are just old cases with one more dose. In 6 that grew an oxide or a nitride, it grew no metal, but nothing else either. For 7 precursors, its temperatures of decomposition were a mean 219 K from the published ones (42% of the absolute temperature; +162 K with its sign), or 120 K (23%; +40 K) if their carbon can become graphite, against 85 K for guessing their median. Many of the published ones are only upper bounds, and one is disputed. On the old cases, which are no test of the changes, it grew the metal in 19 of the 24 that did (RPBE in 4, and rev-vdW-DF2 in 2 if every adsorbate crowds every other), and wrongly in 3 of the 11 that didn't. It was off by 78 K (16%; +58 K) in 18 lowest reported temperatures of growth, against 47 K for guessing, and by 267 K (50%; +255 K) in 8 of decomposition, or 126 K (24%; +37 K) with graphite, against 86 K. Temperatures outside 50 to 650 °C count as those ends, and without graphite 9 of the 15 precursors didn't decompose below 650 °C. Most of the processes that grew the metal burn the ligands of Ru, Rh or Ir, and none confirms the model's growth from a chloride, or of a silicide or an aluminide.", "Against the tabulated enthalpies of 26 whole reactions of 12 precursors (halides, carbonyls and RuO₄), for each molecule of precursor, the mean absolute error was 1.57 eV (47% of the mean size) in rev-vdW-DF2, 1.59 (47%) in r²SCAN+rVV10, 1.94 (57%) in optB88-vdW and 1.76 (52%) in RPBE. Every one was too far uphill in every method, so the methods' spread doesn't show this error. VASP repeated three of them in all but RPBE, and was a further 0.05 to 0.36 eV uphill (2% to 13% of the error). In rev-vdW-DF2, 93 differences between them of over 0.3 eV (5.1 on average) were 15% off, and 95% had the right sign. So rev-vdW-DF2 missed our pass mark (0.5 eV and 15%). For 3 that burn two precursors' ligands, the mean absolute error was 5.53 eV (8.9% of the mean size) in rev-vdW-DF2, 4.46 (7.1%) in r²SCAN+rVV10, 5.67 (9.1%) in optB88-vdW and 4.88 (7.8%) in RPBE. So rev-vdW-DF2 missed our pass mark (the same).", "Against 15 barriers of small molecules on Ru, Rh, Ir and NiAl, derived from measurements (three are those of functionals that match molecular beams, one of them RPBE), the mean absolute error was 0.41 eV (46% of the mean size) in rev-vdW-DF2, 0.50 (55%) in r²SCAN+rVV10, 0.35 (39%) in optB88-vdW and 0.16 (18%) in RPBE. On average rev-vdW-DF2 put the 7 from the gas 0.56 eV (77%) too low, the 5 splittings on the surface 0.29 eV (31%) too low and the 3 recombinations 0.28 eV (22%) too high. In rev-vdW-DF2, 29 differences between them of over 0.2 eV (0.87 on average) were 58% off, and 86% had the right sign. So rev-vdW-DF2 missed our pass mark (0.2 eV and 25%, with differences under 50% off and 85% right in sign). RPBE met it. Trends between faces are barely tested. No measured case had a halogen, a precursor or a large ligand, or was on Mo or a silicide.", "Against 9 binding energies of H, O and small molecules on Ru, Rh and Ir, derived from measurements, the mean absolute error was 0.33 eV (29% of the mean size) in rev-vdW-DF2, 0.49 (43%) in r²SCAN+rVV10, 0.33 (29%) in optB88-vdW and 0.29 (25%) in RPBE. In rev-vdW-DF2, all of them were too strong. RPBE's error is mostly that of NH₃ and two alkanes, which it binds too weakly or not at all. In rev-vdW-DF2, 7 differences between them of over 0.2 eV (0.61 on average) were 25% off, and 100% had the right sign. So rev-vdW-DF2 missed our pass mark (0.2 eV and 25%, with differences under 50% off and 85% right in sign). Trends between faces are barely tested. No measured case had a halogen, a precursor or a large ligand, or was on Mo or a compound."], "this_network": {"fragments": 72, "steps": {"with a saddle": 98, "with an estimated top": 1, "dropped, since a fragment of theirs falls apart by itself": 3}, "layers": 13}, "how_steps_are_given": "Each functional's list is the reaction energy and the barrier (electronic, in eV), and log10 of the rate constant per second at 200, 300 and 400 °C. All are for the bare face, and count from reactants that lie apart, so crowding changes them. A rate is the constant times each reactant's coverage, and a landing's is for one site at its dose's pressure. The bonds and the prefactor are rev-vdW-DF2's, and the prefactor goes with the electronic barrier at 300 °C. The lists of fastest steps rank only scissions, chosen transfers and desorption, and not additions or most other reverse steps, which may be faster.", "cycle": {"simulation": "rev-vdW-DF2's at 375 °C", "outcome": "self-limited growth, with solid C favoured", "its last cycle's balance for each Ir atom, to two figures, without traces but with side reactions, which an endless supply of gas can make huge": "IrCp(CO)2(g) + 170000 HI(g) → Ir(s) + 0.064 CpH(g) + 0.3 C2H4(g) + 0.14 C2H2(g) + 2 CO(g) + 86000 H2(g) + 86000 I2(g) + 3.8 CH4(g) + 11 I(g)", "doubt": "For its gases to leave at 375 °C, the model's crowding has to weaken their binding: I2's by at least 1.8 eV and I's by at least 1.1 eV. On a real face they may stay, or react in another way.", "route": "One closed route along that cycle's net flows, for one unit of Ir. Others run beside it, so its net reaction needn't be the balance. On balance this route takes up no HI.", "net": {"reaction": "IrCp(CO)2(g) + 15/2 H2(g) → Ir(s) + 2 CO(g) + 5 CH4(g)", "electronic energy, and free energy at 200, 300 and 400 °C with each gas at 1 bar, in eV": {"rev-vdW-DF2": [-4.83, -3.31, -3.21, -3.08], "r²SCAN+rVV10": [-5.48, -3.96, -3.86, -3.73], "optB88-vdW": [-4.86, -3.34, -3.24, -3.11], "RPBE": [-5.26, -3.74, -3.64, -3.51]}, "agreement": "The functionals agree on the sign at 300 °C, where they differ by up to 0.65 eV, or 19% of its mean size.", "by_other_methods": {"about": "Enthalpy at 298 K, partly from measurement. The gases and the solid's free atoms are in each method, in Gaussians, with rev-vdW-DF2's vibrations. The atoms condense by their elements' measured enthalpies of sublimation (CRC Handbook, 2000), and a compound forms from its elements in rev-vdW-DF2. It has no spin–orbit coupling, whose lowering of a heavy atom would put deposition further downhill. No rate or simulation uses it. Against the tabulated enthalpies of 12 reductions of gaseous halides and oxides by H₂, the mean absolute error was 0.46 eV (20% of the mean size) in ωB97M-V, 0.55 (23%) in ωB97M(2) and 0.35 (15%) in CCSD(T). So ωB97M-V missed our pass mark (0.5 eV and 15%). On the 26 reactions by which the slabs' methods were checked, the mean absolute error was 0.72 eV (21% of the mean size) in ωB97M-V, 0.85 (25%) in ωB97M(2) and 0.32 (9.4%) in CCSD(T). On the 3 that burn ligands, the mean absolute error was 1.68 eV (2.7% of the mean size) in ωB97M-V, 1.68 (2.7%) in ωB97M(2) and 0.32 (2.1%) in CCSD(T) (on the 1 that gave a value). No scored case had Rh or Ir.", "enthalpy_at_25_°C_eV": {"CCSD(T)": -4.38, "ωB97M-V": -4.79, "ωB97M(2)": -3.95}}}, "doses": [{"dose": "IrCp(CO)2", "sum": "IrCp(CO)2(g) → Ir(s) + CCHCHCHC* + 2 CO(g) + H2(g)", "steps": [{"step": "IrCp(CO)2(g) → IrCp(CO)2*", "rev-vdW-DF2": [-3.55, 0.0, 3.7, 3.6, 3.6], "r²SCAN+rVV10": [-4.08, 0.0, 3.7, 3.6, 3.6], "optB88-vdW": [-3.45, 0.0, 3.7, 3.6, 3.6], "RPBE": [-1.36, 0.0, 3.7, 3.6, 3.6]}, {"step": "IrCp(CO)2* → IrCp(CO)* + CO*", "rev-vdW-DF2": [-0.35, 0.32, 9.5, 10.2, 10.7], "r²SCAN+rVV10": [-0.42, 0.3, 9.7, 10.4, 10.9], "optB88-vdW": [-0.41, 0.27, 10.1, 10.7, 11.1], "RPBE": [-0.88, 0.0, 13.0, 13.1, 13.1], "bonds_at_the_saddle": "Ir–C 2.41 Å", "log10_prefactor": 13.0}, {"step": "IrCp(CO)* → Ir(Cp)* + CO*", "rev-vdW-DF2": [-0.37, 0.06, 12.0, 12.1, 12.2], "r²SCAN+rVV10": [-0.42, 0.03, 12.3, 12.3, 12.4], "optB88-vdW": [-0.39, 0.05, 12.1, 12.2, 12.3], "RPBE": [-0.55, 0.04, 12.2, 12.3, 12.3], "bonds_at_the_saddle": "Ir–C 2.47 Å", "log10_prefactor": 12.6}, {"step": "Ir(Cp)* → Ir* + (Cp)*", "note": "Its top is the highest of several saddles.", "rev-vdW-DF2": [0.58, 1.16, -0.8, 1.2, 2.6], "r²SCAN+rVV10": [0.58, 1.19, -1.2, 0.9, 2.3], "optB88-vdW": [0.65, 1.24, -1.7, 0.4, 1.9], "RPBE": [1.27, 1.9, -8.7, -5.4, -3.0], "bonds_at_the_saddle": "Ir–C 2.44 Å", "log10_prefactor": 11.4}, {"step": "(Cp)* → cyclo[CCHCHCHCH]* + H*", "rev-vdW-DF2": [0.6, 1.15, 2.8, 4.7, 6.0], "r²SCAN+rVV10": [0.56, 1.15, 2.8, 4.7, 6.0], "optB88-vdW": [0.66, 1.21, 2.1, 4.1, 5.6], "RPBE": [0.68, 1.21, 2.2, 4.2, 5.6], "bonds_at_the_saddle": "C–H 1.57 Å", "log10_prefactor": 14.8}, {"step": "cyclo[CCHCHCHCH]* → CHCHCHCHC*", "rev-vdW-DF2": [-0.77, 0.88, 4.1, 5.6, 6.8], "r²SCAN+rVV10": [-0.87, 0.86, 4.3, 5.9, 7.0], "optB88-vdW": [-0.73, 0.92, 3.6, 5.3, 6.5], "RPBE": [-0.75, 0.9, 3.9, 5.5, 6.7], "bonds_at_the_saddle": "C–C 2.00 Å", "log10_prefactor": 13.4}, {"step": "CHCHCHCHC* → CCHCHCHC* + H*", "rev-vdW-DF2": [-0.17, 0.52, 9.1, 9.9, 10.5], "r²SCAN+rVV10": [-0.21, 0.49, 9.4, 10.2, 10.7], "optB88-vdW": [-0.2, 0.55, 8.8, 9.7, 10.3], "RPBE": [-0.25, 0.49, 9.4, 10.1, 10.7], "bonds_at_the_saddle": "C–H 1.32 Å", "log10_prefactor": 14.4}, {"step": "CO* → CO(g)", "times": "2", "rev-vdW-DF2": [2.18, 2.18, -6.5, -2.7, 0.0], "r²SCAN+rVV10": [2.43, 2.43, -9.2, -4.8, -1.8], "optB88-vdW": [2.13, 2.13, -6.0, -2.3, 0.4], "RPBE": [1.8, 1.8, -2.5, 0.7, 2.9], "log10_prefactor": 16.5}, {"step": "2 H* → H2*", "rev-vdW-DF2": [0.96, 1.01, 4.0, 6.0, 7.3], "r²SCAN+rVV10": [1.18, 1.19, 2.2, 4.4, 6.0], "optB88-vdW": [0.88, 0.95, 4.7, 6.5, 7.8], "RPBE": [0.77, 0.93, 4.9, 6.7, 7.9], "bonds_at_the_saddle": "H–H 0.76 Å", "log10_prefactor": 14.9}, {"step": "H2* → H2(g)", "rev-vdW-DF2": [0.05, 0.05, 11.1, 11.0, 11.0], "r²SCAN+rVV10": [0.06, 0.06, 11.0, 10.9, 10.9], "optB88-vdW": [0.06, 0.06, 11.0, 10.9, 10.9], "RPBE": [-0.02, 0.0, 11.8, 11.6, 11.5], "log10_prefactor": 11.4}, {"step": "Ir* → Ir(s)", "reaction_energy_eV": {"rev-vdW-DF2": -1.83, "r²SCAN+rVV10": -1.93, "optB88-vdW": -1.73, "RPBE": -1.72}}]}, {"dose": "H2", "sum": "CCHCHCHC* + 17/2 H2(g) → 5 CH4(g)", "steps": [{"step": "H2(g) → H2*", "times": "17/2", "rev-vdW-DF2": [-0.05, 0.0, 5.8, 5.7, 5.7], "r²SCAN+rVV10": [-0.06, 0.0, 5.8, 5.7, 5.7], "optB88-vdW": [-0.06, 0.0, 5.8, 5.7, 5.7], "RPBE": [0.02, 0.02, 5.8, 5.7, 5.7]}, {"step": "H2* → 2 H*", "times": "17/2", "rev-vdW-DF2": [-0.96, 0.06, 10.7, 10.8, 10.9], "r²SCAN+rVV10": [-1.18, 0.0, 11.3, 11.3, 11.3], "optB88-vdW": [-0.88, 0.07, 10.6, 10.7, 10.8], "RPBE": [-0.77, 0.16, 9.6, 9.9, 10.1], "bonds_at_the_saddle": "H–H 0.76 Å", "log10_prefactor": 11.3}, {"step": "CCHCHCHC* + H* → CHCHCHCHC*", "rev-vdW-DF2": [0.17, 0.69, 4.9, 6.2, 7.1], "r²SCAN+rVV10": [0.21, 0.7, 4.9, 6.1, 7.0], "optB88-vdW": [0.2, 0.75, 4.3, 5.7, 6.7], "RPBE": [0.25, 0.75, 4.3, 5.7, 6.7], "bonds_at_the_saddle": "C–H 1.32 Å", "log10_prefactor": 12.3}, {"step": "CHCHCHCHC* → CHCHCHC* + CH*", "rev-vdW-DF2": [-0.05, 1.13, 2.0, 4.0, 5.5], "r²SCAN+rVV10": [-0.13, 1.17, 1.5, 3.6, 5.1], "optB88-vdW": [0.01, 1.12, 2.1, 4.1, 5.5], "RPBE": [-0.06, 1.06, 2.8, 4.7, 6.0], "bonds_at_the_saddle": "C–C 1.88 Å", "log10_prefactor": 14.0}, {"step": "CHCHCHC* → CHCHC* + CH*", "rev-vdW-DF2": [-0.22, 0.89, 4.4, 6.0, 7.1], "r²SCAN+rVV10": [-0.3, 0.92, 4.0, 5.7, 6.8], "optB88-vdW": [-0.18, 0.94, 3.8, 5.5, 6.7], "RPBE": [-0.19, 0.93, 3.9, 5.6, 6.7], "bonds_at_the_saddle": "C–C 1.95 Å", "log10_prefactor": 13.7}, {"step": "CHCHC* → CHC* + CH*", "rev-vdW-DF2": [0.0, 1.27, 0.6, 2.9, 4.5], "r²SCAN+rVV10": [-0.08, 1.32, 0.2, 2.5, 4.1], "optB88-vdW": [0.05, 1.3, 0.4, 2.7, 4.3], "RPBE": [0.01, 1.29, 0.5, 2.8, 4.4], "bonds_at_the_saddle": "C–C 2.00 Å", "log10_prefactor": 14.1}, {"step": "CHC* + H* → C2H2*", "rev-vdW-DF2": [-0.56, 0.78, 5.0, 6.4, 7.4], "r²SCAN+rVV10": [-0.46, 0.82, 4.5, 6.0, 7.1], "optB88-vdW": [-0.61, 0.83, 4.4, 5.9, 7.0], "RPBE": [-0.61, 0.81, 4.7, 6.1, 7.1], "bonds_at_the_saddle": "C–H 1.48 Å", "log10_prefactor": 13.2}, {"step": "C2H2* → 2 CH*", "rev-vdW-DF2": [-0.63, 0.63, 6.7, 7.7, 8.5], "r²SCAN+rVV10": [-0.71, 0.61, 6.9, 7.9, 8.7], "optB88-vdW": [-0.56, 0.67, 6.2, 7.4, 8.2], "RPBE": [-0.58, 0.66, 6.4, 7.5, 8.3], "bonds_at_the_saddle": "C–C 2.33 Å", "log10_prefactor": 13.3}, {"step": "CH* + H* → CH2*", "times": "5", "rev-vdW-DF2": [0.74, 0.82, 3.5, 5.1, 6.3], "r²SCAN+rVV10": [0.85, 0.91, 2.5, 4.3, 5.6], "optB88-vdW": [0.67, 0.78, 3.9, 5.5, 6.5], "RPBE": [0.67, 0.77, 4.0, 5.5, 6.6], "bonds_at_the_saddle": "C–H 1.13 Å", "log10_prefactor": 12.3}, {"step": "CH2* + H* → CH3*", "times": "5", "rev-vdW-DF2": [0.09, 0.4, 8.4, 9.2, 9.7], "r²SCAN+rVV10": [0.17, 0.41, 8.4, 9.1, 9.7], "optB88-vdW": [0.0, 0.43, 8.1, 8.9, 9.5], "RPBE": [-0.06, 0.39, 8.6, 9.3, 9.8], "bonds_at_the_saddle": "C–H 1.51 Å", "log10_prefactor": 12.7}, {"step": "CH3* + H* → CH4*", "times": "5", "rev-vdW-DF2": [0.13, 0.71, 5.5, 6.8, 7.7], "r²SCAN+rVV10": [0.25, 0.75, 5.1, 6.5, 7.4], "optB88-vdW": [0.08, 0.77, 4.9, 6.3, 7.3], "RPBE": [-0.22, 0.69, 5.7, 7.0, 7.9], "bonds_at_the_saddle": "C–H 1.51 Å", "log10_prefactor": 13.0}, {"step": "CH4* → CH4(g)", "times": "5", "rev-vdW-DF2": [0.14, 0.14, 11.4, 11.5, 11.5], "r²SCAN+rVV10": [0.19, 0.19, 10.9, 11.0, 11.1], "optB88-vdW": [0.18, 0.18, 11.0, 11.1, 11.2], "RPBE": [-0.09, 0.0, 13.0, 13.1, 13.1], "log10_prefactor": 12.7}]}]}, "competing_reactions": {"fastest_steps_of_each_reactant_and_ligand": {"IrCp(CO)2*": [{"step": "IrCp(CO)2* → IrCp(CO)* + CO*", "values": "as above"}, {"step": "IrCp(CO)2* → Ir(CO)2* + (Cp)*", "rev-vdW-DF2": [-0.21, 0.41, 9.0, 9.7, 10.2], "r²SCAN+rVV10": [-0.23, 0.41, 9.0, 9.7, 10.2], "optB88-vdW": [-0.23, 0.43, 8.7, 9.5, 10.0], "RPBE": [-0.46, 0.43, 8.7, 9.5, 10.0], "bonds_at_the_saddle": "Ir–C 2.40 Å", "log10_prefactor": 13.3}, {"step": "IrCp(CO)2* → Ir(cyclo[CCHCHCHCH])(CO)2* + H*", "rev-vdW-DF2": [-0.34, 0.69, 7.1, 8.2, 9.0], "r²SCAN+rVV10": [-0.44, 0.62, 7.9, 8.9, 9.5], "optB88-vdW": [-0.29, 0.8, 5.9, 7.3, 8.2], "RPBE": [-0.31, 0.69, 7.2, 8.3, 9.0], "bonds_at_the_saddle": "C–H 1.44 Å", "log10_prefactor": 14.3}, {"step": "IrCp(CO)2* → IrCp(CO)2(g)", "rev-vdW-DF2": [3.55, 3.55, -18.5, -11.9, -7.3], "r²SCAN+rVV10": [4.08, 4.08, -24.1, -16.6, -11.3], "optB88-vdW": [3.45, 3.45, -17.4, -11.0, -6.6], "RPBE": [1.36, 1.36, 4.8, 7.3, 9.1], "log10_prefactor": 19.3}], "HI*": [{"step": "HI* → H* + I*, with no saddle by assumption", "note": "Many starts of HI* fell apart as they relaxed on the learned potential PET-MAD, so the simulation lets it split and rejoin with no saddle, beside any path that has one. DFT didn't test that.", "reaction_energy_eV": {"rev-vdW-DF2": -1.79, "r²SCAN+rVV10": -2.01, "optB88-vdW": -1.71, "RPBE": -1.63}}, {"step": "HI* → HI(g)", "rev-vdW-DF2": [0.71, 0.71, 7.5, 8.7, 9.5], "r²SCAN+rVV10": [0.86, 0.86, 5.9, 7.3, 8.3], "optB88-vdW": [0.7, 0.7, 7.6, 8.8, 9.5], "RPBE": [0.08, 0.08, 13.0, 13.1, 13.1], "log10_prefactor": 14.9}], "H2*": [{"step": "H2* → H2(g)", "values": "as above"}, {"step": "H2* → 2 H*", "values": "as above"}], "(Cp)*": [{"step": "(Cp)* → cyclo[CCHCHCHCH]* + H*", "values": "as above"}, {"step": "(Cp)* → CHCHCHCHCH*", "rev-vdW-DF2": [0.11, 1.13, 1.6, 3.7, 5.1], "r²SCAN+rVV10": [0.09, 1.17, 1.3, 3.4, 4.8], "optB88-vdW": [0.15, 1.19, 1.0, 3.2, 4.7], "RPBE": [0.19, 1.21, 0.9, 3.0, 4.5], "bonds_at_the_saddle": "C–C 2.02 Å", "log10_prefactor": 13.6}], "CO*": [{"step": "CO* → CO(g)", "values": "as above"}, {"step": "CO* → C* + O*", "rev-vdW-DF2": [1.25, 3.12, -20.5, -14.8, -10.8], "r²SCAN+rVV10": [1.18, 3.24, -21.8, -15.9, -11.8], "optB88-vdW": [1.36, 3.23, -21.7, -15.8, -11.7], "RPBE": [1.66, 3.49, -24.5, -18.1, -13.6], "bonds_at_the_saddle": "C–O 1.82 Å", "log10_prefactor": 12.6}]}, "the_precursor_alone": {"about": "One dose and purge of the precursor on the clean face at 400 °C, in rev-vdW-DF2's simulation.", "gases_given_off_less_taken_up_per_nm2": {"CO(g)": 8.4, "IrCp(CO)2(g)": -4.2, "H2(g)": 3.7, "CpH(g)": 0.31}, "left_on_each_nm2": {"CCHCHCHC*": 3.9}, "one_of_its_routes": "IrCp(CO)2(g) → Ir(s) + CCHCHCHC* + 2 CO(g) + H2(g)", "steps": [{"step": "IrCp(CO)2(g) → IrCp(CO)2*", "values": "as above"}, {"step": "IrCp(CO)2* → IrCp(CO)* + CO*", "values": "as above"}, {"step": "IrCp(CO)* → Ir(Cp)* + CO*", "values": "as above"}, {"step": "Ir(Cp)* → Ir* + (Cp)*", "values": "as above"}, {"step": "(Cp)* → cyclo[CCHCHCHCH]* + H*", "values": "as above"}, {"step": "cyclo[CCHCHCHCH]* → CHCHCHCHC*", "values": "as above"}, {"step": "CHCHCHCHC* → CCHCHCHC* + H*", "values": "as above"}, {"step": "CO* → CO(g)", "times": "2", "values": "as above"}, {"step": "2 H* → H2*", "values": "as above"}, {"step": "H2* → H2(g)", "values": "as above"}, {"step": "Ir* → Ir(s)", "values": "as above"}]}, "by_thermodynamics": {"about": "Each reactant's most favourable overall reaction by itself or with the film, whatever its rate, among the calculated solids and this network's gases, by rev-vdW-DF2's free energy at 300 °C.", "IrCp(CO)2": {"reaction": "IrCp(CO)2(g) → Ir(s) + 19/4 C(s) + CO2(g) + 5/4 CH4(g)", "electronic energy, and free energy at 200, 300 and 400 °C with each gas at 1 bar, in eV": {"rev-vdW-DF2": [-3.67, -4.13, -4.22, -4.3], "r²SCAN+rVV10": [-3.79, -4.25, -4.34, -4.42], "optB88-vdW": [-3.68, -4.13, -4.22, -4.31], "RPBE": [-2.6, -3.05, -3.14, -3.23]}, "agreement": "The functionals agree on the sign at 300 °C, where they differ by up to 1.20 eV, or 30% of its mean size."}, "HI": "none", "H2": "none"}, "decomposition_in_the_gas": {"method": "Single points in Gaussian bases in our DFT code, on PBE0-D3(BJ) structures, for the single steps that a search with the learned potential OrbMol-v2 found likeliest. Saddles have transition-state theory's rates, and bonds that break without one a ceiling, from rejoining at every collision. The rates are for 10 Pa of the vapour in 100 Pa of N2, and are forward ones alone, so less is lost where the products rejoin. Surfaces, chains and routes of several steps aren't counted, and can be far faster. Against 5 measured rates of silanes' and aluminium alkyls' eliminations at high pressure, the rates were off by a mean factor of 18.1 in ωB97M-V, 19.8 in PBE0-D3(BJ) and 86.0 in r²SCAN-D4. As free-energy barriers, in ωB97M-V, 8 differences between them of over 0.2 eV (0.68 on average) were 29% off, and 100% had the right sign. So ωB97M-V missed our pass mark (tenfold, with differences under 50% off and 85% right in sign). No transition metal's rate was checked, nor the slowing at low pressure. These rates aren't in the simulation.", "IrCp(CO)2": {"fastest_at_400_°C": "IrCp(CO)2 → IrCp(CO) + CO", "doubts": ["Some of these results are doubtful; see the notes after them."], "log10 of a ceiling on the calculated channels' forward rate per second at 200, 300 and 400 °C": {"ωB97M-V": [-11.3, -6.1, -2.4], "PBE0-D3(BJ)": [-14.3, -8.5, -4.5], "r²SCAN-D4": [-14.4, -8.6, -4.6], "ωB97M(2)": [-14.0, -8.3, -4.4], "CCSD(T)": [-12.7, -7.2, -3.4]}, "notes_on_the_results": {"doubts": ["The fastest channel, IrCp(CO)2 → IrCp(CO) + CO, needs a change of spin, so its real rate may be lower by many powers of ten."]}}, "HI": {"fastest_at_400_°C": "HI → H + I", "log10 of a ceiling on the calculated channels' forward rate per second at 200, 300 and 400 °C": {"ωB97M-V": [-24.1, -18.8, -15.0], "PBE0-D3(BJ)": [-24.3, -18.9, -15.1], "r²SCAN-D4": [-24.6, -19.2, -15.3], "ωB97M(2)": [-24.9, -19.4, -15.6], "CCSD(T)": [-25.1, -19.6, -15.7]}}, "H2": {"fastest_at_400_°C": "H2 → 2 H", "log10 of a ceiling on the calculated channels' forward rate per second at 200, 300 and 400 °C": {"ωB97M-V": [-39.8, -31.6, -25.8], "PBE0-D3(BJ)": [-38.0, -30.1, -24.5], "r²SCAN-D4": [-39.4, -31.3, -25.6], "ωB97M(2)": [-39.8, -31.6, -25.8], "CCSD(T)": [-40.2, -31.9, -26.1]}}}}, "simulated_growth": {"about": "Simulated every 25 °C. Growth is the metal's atoms a nm² in the last cycle, and counts from 0.15. It's unlimited, as in chemical vapour deposition, if it's over 30 or if a dose of the precursor by itself still deposits over a quarter as much after 200 to 1,900 s of it, on the shared steps, which lack any traps or routes that this cycle's add. That deposit may then still be changing, by tenfold or more. What one reactant deposits otherwise is named at about that share, and etching is a net loss of the metal. Such rates assume an endless supply of gas. Self-limited growth needn't be saturated, since the cycle may clear the residues that stop a reactant by itself. A window is where growth is self-limited, the metal's share of the deposit is within 9 at.% of the film's, the precursor doesn't go on depositing with its residues, and no foreign solid is named. One is named only if it's favoured at the end of every dose (in unlimited growth, of the precursor's), among the elements and the incomplete set of compounds, nearly all binary, that were calculated. The face also has to hold over one atom a nm² of each of its foreign elements, even if only in whole ligands, so a solid may be favoured within a window too. Of several, the one that gains most for each of its atoms is named, though another may be more stable. Where the cycles swing, and no solid passes that test in all of them, one that passes it in over half of them is named. All four functionals put every checked deposition from a halide, a carbonyl or RuO4 too far uphill, by about half of its enthalpy's mean size, so a lack of growth, or etching, may be false even where they agree.", "doubt": "As the precursor lands, a ligand already lets go of much of its hold on the metal, so its binding includes that, and its first barriers aren't those of the whole molecule. Whether a search finds such a form is partly chance, and can make similar precursors' binding differ by over 2 eV. The precursor's carbon has no sink in the model's main runs, so any that stays shuts the face, and limits the growth by assumption. A lack of deposition by the precursor alone, or a window's upper end, is therefore no sign that it's stable. In the other limit, if its carbon can also become graphite with no barrier, which may be too easy, the precursor alone first goes on depositing at 450 °C in rev-vdW-DF2. Only bare C atoms and chains become graphite, so any other fragments can jam the face, and delay that by over 100 K. At 225 to 275 °C in r²SCAN+rVV10 the cycles don't settle, but swing, and their mean is given. Such swings need the model's uniform layer, and may not be real.", "rev-vdW-DF2": {"outcomes": {"50 to 75 °C": "no growth of Ir", "100 to 325 °C": "no growth of Ir, with solid C favoured", "350 to 650 °C": "self-limited growth, with solid C favoured"}, "°C": [100, 150, 200, 250, 300, 350, 400], "Ir in a cycle": [0.015, 0, 0.0053, 0, 0, 0.87, 2.7], "Ir from the precursor alone, with no sink for its carbon": [0, 0.024, 0, 0, 0, 0, 0], "Ir from the precursor alone, if its residues can form solids, and its carbon graphite, with no barrier": [0, 0.024, 0, 0, 0, 0, 0], "still_changing_in_the_last_cycle": "125 °C", "earlier_cycles_that_did_grow_where_the_last_doesn't,_if_ten_or_more": {"150 °C": 19}, "C left in broken ligands by its first dose": [8.5, 6.3, 13, 19, 19, 19, 19], "at_325_°C_where_the_cycles_give_no_growth": {"left_on_each_nm2": {"CCHCHC*": 4.3, "I*": 3.9}, "most_limiting_step": "CH3* + H* → CH4*, in the dose and purge of H2. Its barrier on the bare face is 0.71 eV. Made ten times faster both ways, it raises the growth a few cycles later from 0.0083 to 3.5, the most of 31 tried that pile up no residue. Over the last 20 of 200 more cycles the mean growth is 3.5 with that haste, and 0.0083 without."}}, "r²SCAN+rVV10": {"outcomes": {"50 to 200 °C": "no growth of Ir", "225 °C": "self-limited growth", "250 to 275 °C": "no growth of Ir, with solid C favoured", "300 to 650 °C": "self-limited growth"}, "°C": [100, 150, 200, 250, 300, 350, 400], "Ir in a cycle": [0, 0.063, 0.019, 0.034, 2.5, 4.5, 4.2], "Ir from the precursor alone, with no sink for its carbon": [0, 0.024, 0, 0, 0, 0, 0], "Ir from the precursor alone, if its residues can form solids, and its carbon graphite, with no barrier": [0, 0.024, 0, 0, 0, 0, 0], "still_changing_in_the_last_cycle": "150 °C", "earlier_cycles_that_did_grow_where_the_last_doesn't,_if_ten_or_more": {"150 °C": 52, "175 °C": 16, "200 °C": 14}, "where_the_layer_swings_from_cycle_to_cycle_so_that_the_last_ones'_mean_is_given": "225 to 275 °C", "C left in broken ligands by its first dose": [5.2, 5.3, 6.8, 19, 19, 19, 19], "at_200_°C_where_the_cycles_give_no_growth": {"left_on_each_nm2": {"I*": 6.7, "CHCHC*": 5.2}, "most_limiting_step": "CHCHC* → CHC* + CH*, in the dose and purge of H2. Its barrier on the bare face is 1.32 eV. Made ten times faster both ways, it raises the growth a few cycles later from 0.019 to 0.065, the most of 22 tried that pile up no residue. Over the last 20 of 200 more cycles the mean growth is 0.098 with that haste, and 0.019 without."}}, "optB88-vdW": {"outcomes": {"50 to 100 °C": "no growth of Ir", "125 to 325 °C": "no growth of Ir, with solid C favoured", "350 to 625 °C": "self-limited growth, with solid C favoured", "650 °C": "self-limited growth"}, "°C": [100, 150, 200, 250, 300, 350, 400], "Ir in a cycle": [0, 0.045, 0, 0.013, 0.0051, 0.73, 3.5], "Ir from the precursor alone, with no sink for its carbon": [0, 0.019, 0, 0, 0, 0, 0], "Ir from the precursor alone, if its residues can form solids, and its carbon graphite, with no barrier": [0, 0.019, 0, 0, 0, 0, 0], "still_changing_in_the_last_cycle": "150 to 175 and 225 °C", "earlier_cycles_that_did_grow_where_the_last_doesn't,_if_ten_or_more": {"175 °C": 21, "200 °C": 10}, "C left in broken ligands by its first dose": [2.9, 2.2, 2.5, 17, 19, 19, 19], "at_325_°C_where_the_cycles_give_no_growth": {"left_on_each_nm2": {"CCHCHC*": 4.3, "I*": 3.9}, "most_limiting_step": "CH3* + H* → CH4*, in the dose and purge of H2. Its barrier on the bare face is 0.77 eV. Made ten times faster both ways, it raises the growth a few cycles later from 0.011 to 0.15, the most of 27 tried that pile up no residue. Over the last 20 of 200 more cycles the mean growth is 0.15 with that haste, and 0.011 without."}}, "RPBE": {"outcomes": {"50 to 125 °C": "no growth of Ir", "150 to 325 °C": "no growth of Ir, with solid C favoured", "350 to 500 °C": "self-limited growth, with solid C favoured", "525 to 650 °C": "self-limited growth"}, "°C": [100, 150, 200, 250, 300, 350, 400], "Ir in a cycle": [0, 0, 0, 0.0091, 0.0052, 0.23, 1.6], "Ir from the precursor alone, with no sink for its carbon": [0, 0, 0, 0, 0.0099, 0.014, 0], "Ir from the precursor alone, if its residues can form solids, and its carbon graphite, with no barrier": [0, 0, 0, 0, 0.01, 0.017, 2.1], "still_changing_in_the_last_cycle": "275 °C", "earlier_cycles_that_did_grow_where_the_last_doesn't,_if_ten_or_more": {"300 °C": 11}, "C left in broken ligands by its first dose": [0, 0, 0, 0.023, 0.49, 5.5, 13], "at_325_°C_where_the_cycles_give_no_growth": {"left_on_each_nm2": {"CCHCHC*": 4.3, "I*": 0.83}, "most_limiting_step": "CHCHC* → CHC* + CH*, in the dose and purge of H2. Its barrier on the bare face is 1.29 eV. Made ten times faster both ways, it raises the growth a few cycles later from 0.014 to 0.09, the most of 23 tried that pile up no residue. Over the last 20 of 200 more cycles the mean growth is 0.073 with that haste, and 0.014 without."}}, "rev-vdW-DF2, if every adsorbate crowds every other": {"50 to 125 °C": "no growth of Ir", "150 to 325 °C": "no growth of Ir, with solid C favoured", "350 to 525 °C": "self-limited growth, with solid C favoured", "550 to 650 °C": "self-limited growth"}, "rev-vdW-DF2, if a metal atom can join or leave the film with one halogen, as at a kink": {"50 to 75 °C": "no growth of Ir", "100 to 325 °C": "no growth of Ir, with solid C favoured", "350 to 650 °C": "self-limited growth, with solid C favoured"}}, "one_simulated_cycle": {"about": "Cycle 6 of rev-vdW-DF2's simulation at 375 °C, on each nm². Only the largest amounts are given.", "doses": [{"dose": "IrCp(CO)2", "gases_given_off_less_taken_up": {"CO(g)": 3.5, "IrCp(CO)2(g)": -1.7, "H2(g)": 1.1, "CpH(g)": 0.11, "C2H2(g)": 0.0079}, "left_after_its_purge": {"I*": 3.5, "CCHCHC*": 2.5, "CCHCHCHC*": 1.7}}, {"dose": "HI", "gases_given_off_less_taken_up": {"HI(g)": -300000, "H2(g)": 150000, "I2(g)": 150000, "I(g)": 19, "C2H2(g)": 0.24, "C2H4(g)": 0.006}, "left_after_its_purge": {"I*": 6.6, "CCHCHC*": 3.5, "CCHCHCHC*": 0.78}}, {"dose": "H2", "gases_given_off_less_taken_up": {"H2(g)": -13, "CH4(g)": 6.6, "HI(g)": 3.0, "C2H4(g)": 0.52}, "left_after_its_purge": {"I*": 3.5, "C*": 2.0, "CCHCHC*": 2.0}}]}, "simulated_window_up_to_400_°C": {"rev-vdW-DF2": "none", "r²SCAN+rVV10": "225 and 300 to 400 °C", "optB88-vdW": "none", "RPBE": "none", "agreement": "The functionals disagree on whether there is one.", "rev-vdW-DF2, if every adsorbate crowds every other": "none", "rev-vdW-DF2, if a metal atom can join or leave the film with one halogen, as at a kink": "none", "what the precursor's own deposition leaves of each window if its carbon can also become graphite with no barrier": {"r²SCAN+rVV10": "225 and 300 to 400 °C"}, "self-limited growth, without the window's other conditions": {"rev-vdW-DF2": "350 to 400 °C", "r²SCAN+rVV10": "225 and 300 to 400 °C", "optB88-vdW": "350 to 400 °C", "RPBE": "350 to 400 °C"}}}